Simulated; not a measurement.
{"formula": "RuOF2", "space_group": "P2_1/c", "property": "effective masses", "method": {"name": "r²SCAN without spin–orbit coupling or phonons, as the bare bands' conductivity masses, averaged over each edge's carriers at 300 K", "program": "The DFT code and BoltzTraP2 26.3.1"}, "notes": ["A carrier's mass is the harmonic mean over directions.", "The distance to the next band is the least at one k-point, among the states within 0.1 eV of the edge.", "The moments are held in their order, which a real crystal may have lost at 300 K. Another order, even of nearly the same energy, can halve or double a heavy mass.", "The remaining notes are on the crystal's structure and ground state.", "r²SCAN can choose the wrong magnetic order, or give one to a crystal that really has none."], "caution": "Some of these results are doubtful; see the notes after them.", "structure": {"cell": {"a": 5.285, "b": 4.674, "c": 9.688, "beta": 120.58}, "sites": [["Ru", "4e", 0.1532, 0.0146, 0.394], ["O", "4e", 0.1467, 0.2164, 0.7599], ["F", "4e", 0.1514, 0.7183, 0.0752], ["F", "4e", 0.4875, 0.7115, 0.9123]], "relaxed_in": "r²SCAN", "starting_structure": "a calculated one from the Alexandria database"}, "values": {"electron_mass_mₑ": 4.8, "electron_masses_by_direction_mₑ": {"at 13° from the normal to the ab plane": 3.2, "at 13° from a": 4.6, "along b": 12}, "electron_density_of_states_mass_mₑ": 6.2, "effective_density_of_conduction_states_at_300_K_per_cm3": 3.9e+20, "distance_to_the_next_conduction_band_of_its_spin_eV": 0.03, "hole_mass_mₑ": 6.3, "hole_masses_by_direction_mₑ": {"along b": 3.6, "normal to the bc plane": 7.9, "along c": 14}, "hole_density_of_states_mass_mₑ": 8.3, "effective_density_of_valence_states_at_300_K_per_cm3": 6e+20, "distance_to_the_next_valence_band_of_its_spin_eV": 0.0}, "ground_state": {"method": "r²SCAN", "program": "dft", "energy_above_hull_meV_per_atom": 55, "magnetic_order": "antiferromagnetic"}, "notes_on_the_results": {"notes": ["The gap of these bands, 0.57 eV, is well under HSE06's, 2.03, so their edges may be other states than the real ones, or have other shapes.", "The magnetic cell is twice as large as the crystal's primitive cell. That folds the bands, so the next band can be the same one, brought from another wavevector.", "The remaining notes are on the crystal's structure and ground state.", "The crystal's relaxation began in space group Pnna with 16 atoms in the primitive cell, and didn't keep that symmetry.", "Another structure of this formula, one from OQMD in space group Immm, lies 34 meV per atom below the crystal.", "Against the structure on which the magnetic orders were first compared, the lowest one's relaxation strains the crystal by up to 2.6% and shifts atoms by up to 0.19 Å.", "Without a U, the gap in r²SCAN of a compound with moments on an open d shell can be several times too narrow.", "The ground state leaves out spin–orbit coupling, which is strong on Ru, and can change or remove the moments, and with them the order and any gap."], "on_the_method": {"known_error": "We have no test on magnets or on bands as narrow as its electrons' and holes', whose masses depend strongly on the functional, and whose real carriers often hop as small polarons."}}, "run_times": {"this_property": ["r²SCAN single point with band energies, 6 runs (32 atoms, 96 k-points, spin-polarised): from 17 s (bands at 1 k-point) to 2.7 min (bands at 320 k-points) on 16 vCPUs (AMD EPYC), summing to 8.4 min.", "BoltzTraP2, band interpolation and Boltzmann transport (32 atoms, 28 bands, 549 irreducible k-points): 8 s on 4 vCPUs (Intel Xeon).", "Together these used 2.2 vCPU-hours."]}}